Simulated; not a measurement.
{"formula": "AcCr3(BO3)4", "space_group": "R32", "property": "magnetic ground state among collinear orders", "method": {"name": "r²SCAN+U (U = 1 eV on Cr)", "program": "dft", "known_error": "On oxides and halides with a U in our tests, it told rightly whether a magnet has a net moment or is an antiferromagnet in 158 of 184, missed measured ordered moments by 0.3 μB on average, and gave an order to 10 of 11 that really have none."}, "notes": ["The moments are spins alone, and a site's is that within a sphere whose radius is about 0.4 of its atom's shortest bond.", "The values with spin–orbit coupling rest on a further run, with no atom moved and the spins started along c. All the others leave it out.", "In our tests on oxides, the gap in r²SCAN with a U missed measured ones by 0.5 eV on average, and was about as often too wide as too narrow."], "caution": "Some of these results are doubtful; see the notes after them.", "values": {"magnetic_order": "ferrimagnetic", "kind_of_order_is_decided_in_this_method": false, "net_moment_μB_per_formula_unit": 3.0, "magnetisation_T": 0.17, "site_moments_μB": {"Cr": [2.42, -2.41]}, "with_spin_orbit": {"sizes_of_spin_moments_μB": {"Cr": 2.41}, "net_spin_moment_μB_per_formula_unit": 3.0}, "without_it_on_the_same_k_points": {"sizes_of_spin_moments_μB": {"Cr": 2.41}, "net_spin_moment_μB_per_formula_unit": 3.0}, "list_of_orders": [{"order": "parallel spins", "energy_meV_per_magnetic_atom": 0}, {"order": "the ground state's order (spins opposed in 2/3 of the Cr–Cr pairs at 3.13 Å and 2/3 at 4.90 Å)", "energy_meV_per_magnetic_atom": 0.0}, {"order": "spins opposed in half of the Cr–Cr pairs at 3.13 Å and none at 4.90 Å", "energy_meV_per_magnetic_atom": 0.5}, {"order": "spins opposed in all of the Cr–Cr pairs at 3.13 Å and none at 4.90 Å", "energy_meV_per_magnetic_atom": 1.0}]}, "structure": {"cell": {"a": 9.61, "c": 7.658}, "sites": [["Cr", "9d", 0.5578, 0, 0], ["Ac", "3a", 0, 0, 0], ["B", "3b", 0, 0, 0.5], ["B", "9e", 0.4382, 0, 0.5], ["O", "9e", 0.5837, 0, 0.5], ["O", "9e", 0.8553, 0, 0.5], ["O", "18f", 0.0321, 0.223, 0.1929]], "relaxed_in": "r²SCAN+U (U = 1 eV on Cr)", "starting_structure": "a calculated one from the Alexandria database"}, "ground_state": {"method": "r²SCAN+U", "program": "dft", "energy_above_hull_meV_per_atom": 23}, "notes_on_the_results": {"notes": ["By their coarse meshes of k-points, the list's energies can be several meV off.", "The magnetic order is undecided, since the lowest states are too close to rank with confidence. One of them has a net moment of 9.0 μB per formula unit, and the values are for another. Spins are opposed in 2/3 of the Cr–Cr pairs at 3.13 Å and in 2/3 at 4.53 Å.", "This is the lowest state found from 11 collinear starts. The list's distances and energies, per Cr, are from rougher runs with fewer k-points, on the structure relaxed from parallel spins. With the two compared states relaxed and with the full k-points, this state lies 0.1 meV per Cr below parallel spins. The gap depends on the order: in r²SCAN+U and on the same k-points, another state, with a net moment of 9.0 μB per formula unit, has a gap that is 0.32 eV narrower. In the rougher runs, an opposed order at +1.1 meV per Cr has a gap in r²SCAN+U that is 0.50 eV wider than parallel spins'. The list leaves out further states, from +1.0 up."]}}